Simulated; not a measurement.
{"formula": "CaSO4", "space_group": "Cmcm", "property": "band gap", "method": {"name": "HSE06, without phonons or spin–orbit coupling, but for the values that name the coupling", "program": "dft"}, "notes": ["Coordinates of k are in the reciprocal axes of the conventional cell."], "values": {"band_gap_eV": 8.09, "gap_type": "indirect", "valence_top_at": "zone-boundary point k = (1, 0, 0)", "conduction_bottom_at": "Γ", "least_direct_gap_eV": 8.6, "least_direct_gap_at": "Γ", "band_gap_with_spin_orbit_eV": 8.09}, "structure": {"cell": {"a": 7.005, "b": 6.204, "c": 7.012}, "sites": [["Ca", "4c", 0, 0.1494, 0.25], ["S", "4c", 0, 0.6531, 0.25], ["O", "8f", 0, 0.2037, 0.5812], ["O", "8g", 0.1702, 0.5121, 0.25]], "relaxed_in": "r²SCAN", "starting_structure": "a measured one from the Crystallography Open Database"}, "ground_state": {"method": "r²SCAN", "program": "dft", "energy_above_hull_meV_per_atom": 0, "band_gap_eV": 6.92, "magnetic_order": "none"}, "notes_on_the_results": {"notes": ["Spin–orbit coupling doesn't change the gap in r²SCAN on this structure, and so is taken not to change HSE06's."], "on_the_method": {"known_error": "In our tests on 19 crystals other than halides to which it gave over 6 eV, HSE06 missed the measured gap, mostly an edge of absorption, by 0.65 eV on average, and was usually too narrow."}}, "run_times": {"this_property": ["HSE06 single point (12 atoms, 32 k-points): 8 s on 16 vCPUs (AMD EPYC).", "r²SCAN+SOC single point with band energies (12 atoms, 72 k-points, with a search for the band edges): 73 s on 16 vCPUs (AMD EPYC).", "Together these used 22 vCPU-minutes.", "Of these, the runs added for a study of the band edges with spin–orbit coupling used 19 vCPU-minutes."]}}